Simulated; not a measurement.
{"formula": "Y5CuIn4", "space_group": "P4/mmm", "property": "electric field gradients and quadrupole couplings", "method": {"name": "r²SCAN", "program": "dft", "known_error": "In our tests on 74 crystals, none a known magnet or with a U, 83 quadrupole couplings lay typically 10% from the measured ones, but small ones can be far off, and in four salts with nearly degenerate d orbitals Fe's Mössbauer splittings were mostly 1.6 to 3 times too large."}, "notes": ["The gradients are for atoms at rest. Vzz is the tensor's principal value of largest size. A coupling is the size of eQVzz/h, for the isotope's tabulated quadrupole moment Q (Stone, IAEA, INDC(NDS)-0833, 2021). A site's number counts its element's sites in the structure's order.", "Spin–orbit coupling is left out, which can move the gradients at and beside In. In our tests it moved some heavy elements' by next to nothing, and Bi's in Bi₂Se₃ by over half.", "The gradients are those of the magnetic state, whose order, uneven filling of the orbitals or slight distortion can give a site a gradient or an asymmetry that the structure's symmetry forbids. Where it makes a site's atoms differ, the largest is given. An NQR line leaves out the hyperfine field of that order, which would split it."], "caution": "Some of these results are doubtful; see the notes after them.", "values": {"sites": {"Y1": {"Vzz_1e21_V_per_m2": 0.39, "asymmetry": 0.0}, "Y2": {"Vzz_1e21_V_per_m2": null}, "Y3": {"Vzz_1e21_V_per_m2": 0.59, "asymmetry": 0.0}, "Cu": {"Vzz_1e21_V_per_m2": 1.73, "asymmetry": 0.0, "Vzz_axis": "along c", "isotope": "63Cu", "quadrupole_coupling_size_MHz": 9.18, "highest_NQR_line_MHz": 4.59}, "In1": {"Vzz_1e21_V_per_m2": -10.9, "asymmetry": 0.0, "isotope": "115In", "quadrupole_coupling_size_MHz": 203, "highest_NQR_line_MHz": 33.8}, "In2": {"Vzz_1e21_V_per_m2": -10.3, "asymmetry": 0.0, "isotope": "115In", "quadrupole_coupling_size_MHz": 192, "highest_NQR_line_MHz": 32.0}}}, "structure": {"cell": {"a": 3.522, "c": 20.414}, "sites": [["Y", "1a", 0, 0, 0], ["Y", "2g", 0, 0, 0.2092], ["Y", "2g", 0, 0, 0.4175], ["Cu", "1d", 0.5, 0.5, 0.5], ["In", "2h", 0.5, 0.5, 0.1049], ["In", "2h", 0.5, 0.5, 0.3141]], "relaxed_in": "r²SCAN", "starting_structure": "a calculated one from the Alexandria database"}, "ground_state": {"method": "r²SCAN", "program": "dft", "energy_above_hull_meV_per_atom": 34, "magnetic_order": "antiferromagnetic", "kind_of_order_is_decided_in_this_method": false}, "notes_on_the_results": {"notes": ["In 10²¹ V/m², Vzz comes out as +0.15 (asymmetry 0.00) at Y2. That isn't given as a value, since it changes much with the k-points.", "By Löwdin's projections, Cu's d orbitals hold 9.70 electrons, and dxy + dx²−y² − (dxz + dyz)/2 − dz² is −0.03, with z along the axis of Vzz. These counts move charge from anions to cations, so they compare only between sites with like neighbours, and to about 0.03 electron. A positive imbalance makes Vzz more positive, but uneven p orbitals, which aren't counted, often outweigh it.", "At Y1, Y3, In1 and In2, a coarser mesh of k-points may change the gradient by up to a quarter, or by 0.04 × 10²¹ V/m² where it is small.", "The remaining notes are on the crystal's structure and ground state.", "The magnetic order is undecided, since the lowest states are too close to rank with confidence. DFT often gives a metal weak moments that the real one lacks, so this one's may not be real."]}, "run_times": {"this_property": ["r²SCAN single point with electric field gradients, 2 runs (20 atoms, spin-polarised): 1.7 min (196 k-points) and 2.8 min (392 k-points) on 16 vCPUs (AMD EPYC).", "r²SCAN single point (20 atoms, 196 k-points, spin-polarised): 2.7 min on 16 vCPUs (AMD EPYC).", "Together these used 1.9 vCPU-hours."]}}